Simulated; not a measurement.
{"formula": "FeSO4", "space_group": "Pnma", "property": "a structure, formation energy and energy above competing phases from up to four learned potentials", "method": {"name": "a look by learned potentials, starting from the crystal as relaxed in r²SCAN+U (U = 2.5 eV on Fe)", "program": "UPET 0.3.1; MACE 0.3.16; ASE 3.30", "run_in": "the learned potential PET-OMATPES", "as_run": ["Learned potentials relaxed the crystal again, with its symmetry kept, so the structure and all values here come from their relaxations and not from DFT's. They give no moments and no gap. This is PET-OMATPES's structure."], "in_general": "Up to four learned potentials, and not DFT, relax the crystal, its elements and its likeliest competing phases: PET-MAD 1.6 and PET-OMATPES, which learned r²SCAN, and PET-OMat and MACE-MPA-0, which learned PBE. The first that suits it gives the values. None has dispersion or tells magnetic orders apart. For nine in ten dense, nonmagnetic crystals, volume was within 1% of r²SCAN's, and energy above competing phases within 25 meV per atom. ASE relaxes each structure, and our own scripts compare their energies. A gas is taken as a solid, with a fixed correction to r²SCAN's gas in the potentials that learned that functional."}, "notes": ["potential | learned from | space group | volume (Å³ per atom) | formation energy (eV per atom) | height above the lowest mixture (meV per atom) | height above the formula's lowest other listed structure (meV per atom)", "PET-OMATPES learned plain r²SCAN, with no Hubbard U and no fitted references, so its energies aren't on the scale of a ground state in r²SCAN+U.", "Fixed settings of the potentials' relaxations of a crystal and its competing phases, unless a run says otherwise: BFGS moves the atoms and the cell together, in steps of up to 0.15 Å, until the forces are under 0.003 eV/Å or ten energies in a row lie within 0.04 meV per atom. It stops after 300 steps, or fewer in a cell of over 20 atoms, and has then settled only if its energy moved by under 2 meV per atom in the last fifth of those steps."], "caution": "Some of these results are doubtful; see the notes after them.", "values": {"volume_in_a_learned_potential_at_its_own_relaxed_structure_in_Å³_per_atom": 11.7, "formation_energy_in_a_learned_potential_at_its_own_relaxed_structures_in_eV_per_atom": -1.446, "energy_above_competing_phases_in_a_learned_potential_at_its_own_relaxed_structures_in_meV_per_atom": 8}, "structure": {"cell": {"a": 8.752, "b": 6.8, "c": 4.808}, "sites": [["Fe", "4a", 0, 0, 0], ["S", "4c", 0.1777, 0.25, 0.4769], ["O", "4c", 0.1217, 0.25, 0.7682], ["O", "4c", 0.3488, 0.25, 0.4685], ["O", "8d", 0.1255, 0.0701, 0.3377]], "relaxed_in": "r²SCAN+U (U = 2.5 eV on Fe)", "starting_structure": "a measured one from the Crystallography Open Database"}, "notes_on_the_results": {"notes": ["Learned potentials relaxed the crystal again, with its symmetry kept, so the structure and all values here come from their relaxations and not from DFT's. They give no moments and no gap. This is PET-OMATPES's structure.", "Relaxed FeSO₄: space group Pnma, 24 atoms in the primitive cell, 11.70 Å³ per atom, 3.59 g/cm³", "{\"group\": \"Pnma\", \"cell\": {\"a\": 8.692, \"b\": 6.765, \"c\": 4.777}, \"sites\": [[\"Fe\", \"4a\", 0, 0, 0], [\"S\", \"4c\", 0.1776, 0.25, 0.4769], [\"O\", \"4c\", 0.1215, 0.25, 0.7694], [\"O\", \"4c\", 0.3494, 0.25, 0.4685], [\"O\", \"8d\", 0.1248, 0.0699, 0.337]]}", "Neighbours: Fe has 6 O (2 at 2.00, 2 at 2.14 and 2 at 2.28 Å) [FeO₆ octahedron, uneven bonds, angles 74 to 106°]. S has 4 O (2 at 1.46, 1 at 1.48 and 1 at 1.49 Å). O1 has 1 S at 1.48 Å and 2 Fe at 2.28 Å. O2 has 1 S at 1.49 Å and 2 Fe at 2.14 Å. O3 has 1 S at 1.46 Å and 1 Fe at 2.00 Å (S–O–Fe 137°). The shortest Fe–Fe distance is 3.38 Å.", "PET-OMATPES | r²SCAN | Pnma | 11.70 | −1.446 | 8 | 0", "PET-OMat | PBE | Pnma | 12.41 | not given | not given | 1", "MACE-MPA-0 | PBE | Pnma | 12.52 | not given | not given | −1", "Each potential's energies are on its own scale. It relaxed the elements too, and the listed phases that were likeliest to compete: 8 compounds of other formulas and one other structure of this formula. In PET-OMATPES the energy above these competing phases is 8 meV per atom, which is the height above the mixture. The crystal lies within 5 meV per atom of the lowest other listed structure in that potential, which counts as a tie.", "PET-MAD is left out, since it learned from calculations without spin. PET-OMat and MACE-MPA-0 learned the oxides and fluorides of Fe with a Hubbard U and the metal without, so those energies can't be compared. Given the above, the following numbers count as no result, and can be far off. PET-MAD gave a volume of 10.18 Å³ per atom, a formation energy of −1.376 eV per atom, a height of 39 meV per atom above the lowest mixture and a height of 14 meV per atom above the formula's lowest other listed structure. PET-OMat gave a formation energy of −1.002 eV per atom and a height of 7 meV per atom above the lowest mixture. MACE-MPA-0 gave a formation energy of −0.928 eV per atom and a height of 22 meV per atom above the lowest mixture.", "In PET-OMATPES, the lowest mixture is 83% Fe₂(SO₄)₃ (from the Materials Project, space group R-3), 14% Fe₃O₄ (space group Fd-3m) and 3% FeS₂ (from the Materials Project, space group Pnnm), by atoms. In PET-OMat and MACE-MPA-0, it is 94% Fe₂(SO₄)₃ (from the Materials Project, space group R-3) and 6% elemental Fe (space group Im-3m), by atoms. In PET-MAD, it is 82% Fe₂(SO₄)₃ (from the Materials Project, space group R-3), 15% Fe₂O₃ (from the Materials Project, space group R-3c) and 3% FeS₂ (from the Materials Project, space group Pnnm), by atoms. In each potential, the formula's lowest other listed structure is FeSO₄ (from the Materials Project, space group Cmcm).", "Relaxing the crystal took 25 steps in PET-OMATPES (from PET-OMat's result), 26 steps in PET-OMat and 22 steps in MACE-MPA-0."]}, "run_times": {"this_calculation": ["The learned potentials MACE-MPA-0, PET-MAD, PET-OMat and PET-OMATPES, relaxation in each, 15 runs: from 20 s (14 atoms) to 1.9 min (32 atoms) on 4 vCPUs, summing to 9.3 min."]}}